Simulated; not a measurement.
{"material": "amorphous Al₀.₅Ta₀.₅O₁.₄₅N₀.₃₆ on InP", "family": "amorphous insulators on silicon, germanium and other cubic channels", "design": {"channel": "InP", "host": "Al", "guest": "Ta", "share": 0.5, "nitrogen": 0.2}, "what": "one periodic stack of amorphous Al₀.₅Ta₀.₅O₁.₄₅N₀.₃₆ and InP(001), with two interfaces", "formula": "Al27In48Ta27N22O87P40", "method": "A stack is periodic, with two abrupt interfaces on InP(001), and has no native oxide, interlayer, hydrogen or fixed charge. Both of the channel's faces end in In. The insulator has just enough extra anions to take the electrons of the faces' cut bonds. The insulator was melted and quenched between the faces by the learned potential PET-MAD, with every mass set to 25 u, under restraints that keep the channel whole, its back bonds free of anions, the anions apart and the film unpolarised. Then r²SCAN relaxed it for up to about eight steps at one k-point, with the channel's inner planes held, and lined up the two sides by the potentials at their atoms. The insulator's edges are medians over 6 cells of the glass alone, which PET-MAD quenched and r²SCAN relaxed. They are from PBE0 with 1/ε∞ of exact exchange, in one snapshot of PET-MAD's zero-point and 300 K vibrations. The channel's edges are HSE06's at r²SCAN's lattice, with the valence edge raised as spin–orbit coupling raises r²SCAN's. The code is our DFT code, but for the channel's lattice and spin–orbit shift and the glass's ε∞, which are VASP's.", "check_against_measurements": {"summary": "This method failed its check, against internal photoemission from one group on 12 channels and photoemission from seven groups on silicon. Between channels, a change in the insulator's conduction edge over the channel's valence edge was 0.68 eV off (root mean square), where 0.5 was allowed and predicting no change gives 0.70. A change of insulator was 0.69 eV off for electrons, against 0.64, and 0.87 for holes, against 0.92. Without silica, both were about twice as far off as predicting no change. Against internal photoemission, the conduction edges of insulators other than silica lay 0.5 eV too low on silicon, on average, and 0.5 eV too high on germanium. Barriers for holes were 0.7 eV too high on average, and Al₂O₃'s and HfO₂'s on silicon 0.9 to 2.3 eV too high. Nine of the alloy channels weren't compared, SiGe among them. The channel's gap, which the barrier for electrons subtracts, is unchecked, as are the density, the permittivity and the bonds.", "properties": {}}, "caveats": ["The potential feels no long-range field, and it sets where the ions near the interface end up, and so the interface's dipole. Melting eight pairs again in r²SCAN moved their mean barriers by up to 0.7 eV, and the standard errors leave that out.", "A stack has a gap if r²SCAN gives it over 0.3 eV at its one k-point. The others are averaged in, and the mean is unsound if they are the majority.", "By our own rule, a cell is partly crystallised if its cations' strongest Bragg peak is over half a perfect crystal's. Glassy ones have 0.15 to 0.4 of it, and some lie between.", "The hybrid's gaps of these glasses can miss those of real films by about 2 eV either way. Silica's is 9.9 eV against a measured 8.9 (Afanas'ev and Stesmans, 2000)."], "against_photoemission": "This very pair wasn't compared. In the check's Al₂O₃ on InP, the insulator's conduction edge over the channel's valence edge is within 0.1 eV of one group's measured value, and the barrier for holes is 1.08 eV above what follows from that group's gap of the insulator. Nitrogen moves the valence edge, and this design may miss by another amount.", "this_stack": {"electron_barrier_ev": 2.07, "hole_barrier_ev": 1.37, "r2scan_gap_at_one_k_point_ev": 1.625}, "mean_of_all_stacks": {"electron_barrier_ev": 1.819, "hole_barrier_ev": 1.62, "percent_with_a_gap": 100.0}, "partly_crystallised": false, "strongest_bragg_peak_of_the_cations": 0.172, "mean_atom_of_the_channel_faces": {"bonds_to_insulator_anions": 2.375, "bonds_to_insulator_cations": 0.312, "bonds_along_the_face": 0.0, "share_with_under_four_bonds": 0.062}, "largest_force_left_ev_angstrom": 0.094, "quench_ps": 13.8, "structure_from_learned_potential": {"lattice_angstrom": [[11.81, 0.0, 0.0], [0.0, 11.81, 0.0], [0.0, 0.0, 32.755]], "sites_fractional": [["In", 0.9605, 0.988, 0.4579], ["In", 0.2721, 0.2636, 0.4376], ["In", 0.0148, 0.4892, 0.4626], ["In", 0.2616, 0.7933, 0.4488], ["In", 0.5098, 0.0081, 0.4478], ["In", 0.7496, 0.2538, 0.4402], ["In", 0.4826, 0.491, 0.4433], ["In", 0.793, 0.7601, 0.4624], ["P", 0.1246, 0.3819, 0.4051], ["P", 0.379, 0.1163, 0.4], ["P", 0.1137, 0.8922, 0.4092], ["P", 0.3693, 0.6385, 0.4062], ["P", 0.6272, 0.3879, 0.4012], ["P", 0.8769, 0.1185, 0.4025], ["P", 0.6386, 0.8658, 0.4115], ["P", 0.8977, 0.6256, 0.412], ["In", 0.0009, 0.2501, 0.3605], ["In", 0.2446, 0.9972, 0.3589], ["In", 0.004, 0.7515, 0.3624], ["In", 0.2519, 0.506, 0.3599], ["In", 0.504, 0.2528, 0.3588], ["In", 0.7453, 0.9944, 0.3611], ["In", 0.5086, 0.755, 0.3623], ["In", 0.7645, 0.5142, 0.3622], ["P", 0.125, 0.125, 0.3155], ["P", 0.375, 0.375, 0.3155], ["P", 0.125, 0.625, 0.3155], ["P", 0.375, 0.875, 0.3155], ["P", 0.625, 0.125, 0.3155], ["P", 0.875, 0.375, 0.3155], ["P", 0.625, 0.625, 0.3155], ["P", 0.875, 0.875, 0.3155], ["In", 0.0, 0.0, 0.2704], ["In", 0.25, 0.25, 0.2704], ["In", 0.0, 0.5, 0.2704], ["In", 0.25, 0.75, 0.2704], ["In", 0.5, 0.0, 0.2704], ["In", 0.75, 0.25, 0.2704], ["In", 0.5, 0.5, 0.2704], ["In", 0.75, 0.75, 0.2704], ["P", 0.125, 0.375, 0.2253], ["P", 0.375, 0.125, 0.2253], ["P", 0.125, 0.875, 0.2253], ["P", 0.375, 0.625, 0.2253], ["P", 0.625, 0.375, 0.2253], ["P", 0.875, 0.125, 0.2253], ["P", 0.625, 0.875, 0.2253], ["P", 0.875, 0.625, 0.2253], ["In", 0.0, 0.25, 0.1803], ["In", 0.25, 0.0, 0.1803], ["In", 0.0, 0.75, 0.1803], ["In", 0.25, 0.5, 0.1803], ["In", 0.5, 0.25, 0.1803], ["In", 0.75, 0.0, 0.1803], ["In", 0.5, 0.75, 0.1803], ["In", 0.75, 0.5, 0.1803], ["P", 0.125, 0.125, 0.1352], ["P", 0.375, 0.375, 0.1352], ["P", 0.125, 0.625, 0.1352], ["P", 0.375, 0.875, 0.1352], ["P", 0.625, 0.125, 0.1352], ["P", 0.875, 0.375, 0.1352], ["P", 0.625, 0.625, 0.1352], ["P", 0.875, 0.875, 0.1352], ["In", 0.9986, 0.9995, 0.0916], ["In", 0.256, 0.248, 0.0929], ["In", 0.0032, 0.499, 0.0933], ["In", 0.2539, 0.7484, 0.0892], ["In", 0.5099, 0.9884, 0.0893], ["In", 0.7558, 0.2408, 0.0904], ["In", 0.495, 0.5036, 0.0894], ["In", 0.75, 0.7507, 0.0907], ["P", 0.1355, 0.3817, 0.0521], ["P", 0.3823, 0.1234, 0.05], ["P", 0.1265, 0.8789, 0.0463], ["P", 0.3747, 0.6266, 0.0402], ["P", 0.6199, 0.3645, 0.0496], ["P", 0.878, 0.1152, 0.0424], ["P", 0.6302, 0.8622, 0.0408], ["P", 0.8733, 0.6146, 0.0495], ["In", 0.0119, 0.256, 0.0095], ["In", 0.2211, 0.0481, 0.0075], ["In", 0.9776, 0.7608, 0.0084], ["In", 0.2505, 0.4878, 0.9977], ["In", 0.5071, 0.2409, 0.0005], ["In", 0.7379, 0.0027, 0.9948], ["In", 0.5121, 0.7257, 0.9881], ["In", 0.7601, 0.4676, 0.0076], ["O", 0.4636, 0.0936, 0.5034], ["Al", 0.162, 0.4136, 0.5399], ["O", 0.9373, 0.0604, 0.8576], ["N", 0.4244, 0.6265, 0.9374], ["Al", 0.0538, 0.6441, 0.6828], ["O", 0.7148, 0.7412, 0.7807], ["Al", 0.8884, 0.0151, 0.6215], ["N", 0.8987, 0.3769, 0.9817], ["O", 0.9754, 0.9776, 0.6635], ["O", 0.8338, 0.8906, 0.5954], ["O", 0.1093, 0.4099, 0.5911], ["O", 0.7824, 0.7715, 0.8911], ["Ta", 0.4998, 0.4787, 0.9321], ["Ta", 0.8389, 0.5491, 0.6581], ["O", 0.172, 0.5619, 0.6844], ["O", 0.5099, 0.0203, 0.6347], ["O", 0.0096, 0.8878, 0.9607], ["O", 0.9325, 0.2952, 0.5669], ["Al", 0.2274, 0.5625, 0.8044], ["Ta", 0.4197, 0.7965, 0.7053], ["O", 0.4635, 0.751, 0.7581], ["Ta", 0.1642, 0.2479, 0.7102], ["Al", 0.3791, 0.2292, 0.8562], ["Al", 0.1485, 0.4794, 0.6403], ["Al", 0.6265, 0.9562, 0.6603], ["Al", 0.9289, 0.8839, 0.5511], ["Ta", 0.2875, 0.2512, 0.9445], ["Al", 0.5673, 0.5144, 0.8466], ["O", 0.7937, 0.6642, 0.6256], ["O", 0.2152, 0.0067, 0.5332], ["O", 0.2813, 0.9001, 0.7996], ["Ta", 0.6265, 0.1907, 0.9158], ["Ta", 0.3743, 0.3404, 0.7587], ["Ta", 0.5453, 0.5308, 0.6943], ["O", 0.8246, 0.2581, 0.8042], ["O", 0.3358, 0.4779, 0.782], ["Ta", 0.8755, 0.2141, 0.7491], ["Ta", 0.6035, 0.1764, 0.5218], ["O", 0.8531, 0.7351, 0.963], ["O", 0.3953, 0.2452, 0.624], ["Al", 0.0985, 0.3381, 0.7883], ["O", 0.7302, 0.6063, 0.4864], ["O", 0.47, 0.6396, 0.5812], ["O", 0.7507, 0.0403, 0.6555], ["O", 0.8926, 0.0594, 0.7457], ["O", 0.6397, 0.555, 0.8934], ["N", 0.4004, 0.1375, 0.951], ["O", 0.8836, 0.3617, 0.4669], ["Ta", 0.487, 0.0996, 0.79], ["O", 0.0765, 0.3389, 0.5046], ["Al", 0.4774, 0.8894, 0.6081], ["N", 0.1885, 0.7307, 0.9268], ["Al", 0.1293, 0.0221, 0.5753], ["O", 0.3037, 0.4755, 0.6288], ["Al", 0.2988, 0.9558, 0.8475], ["O", 0.9917, 0.8535, 0.8876], ["O", 0.1866, 0.6836, 0.7747], ["O", 0.7794, 0.9517, 0.9339], ["O", 0.0411, 0.7954, 0.5633], ["O", 0.0812, 0.7717, 0.6575], ["O", 0.5718, 0.0099, 0.9129], ["N", 0.1687, 0.0954, 0.6937], ["O", 0.9009, 0.1761, 0.633], ["O", 0.0507, 0.8809, 0.8015], ["O", 0.39, 0.803, 0.639], ["O", 0.3856, 0.0939, 0.5757], ["Ta", 0.411, 0.3876, 0.5257], ["O", 0.4453, 0.1678, 0.7427], ["N", 0.6931, 0.6046, 0.6988], ["Ta", 0.9139, 0.2138, 0.8573], ["Al", 0.6637, 0.8827, 0.9027], ["O", 0.6256, 0.1577, 0.8035], ["Al", 0.2922, 0.2021, 0.5873], ["O", 0.243, 0.9699, 0.9503], ["O", 0.6351, 0.226, 0.627], ["N", 0.3752, 0.386, 0.9644], ["O", 0.2822, 0.6277, 0.8509], ["O", 0.2796, 0.7271, 0.5078], ["Ta", 0.6407, 0.3894, 0.6072], ["O", 0.2657, 0.26, 0.8878], ["N", 0.7753, 0.407, 0.6396], ["O", 0.547, 0.8902, 0.6995], ["N", 0.9178, 0.6303, 0.7119], ["N", 0.393, 0.3466, 0.4709], ["Al", 0.2075, 0.6322, 0.5388], ["O", 0.6211, 0.7718, 0.9385], ["O", 0.6319, 0.1368, 0.4627], ["Ta", 0.3645, 0.6386, 0.6212], ["O", 0.613, 0.8579, 0.8523], ["Al", 0.1242, 0.7823, 0.6059], ["O", 0.0513, 0.8872, 0.7256], ["O", 0.382, 0.9025, 0.4797], ["O", 0.867, 0.5452, 0.9194], ["O", 0.5149, 0.5041, 0.5069], ["N", 0.3662, 0.8693, 0.8887], ["N", 0.4285, 0.6372, 0.6841], ["N", 0.2664, 0.8641, 0.7122], ["Ta", 0.1721, 0.8352, 0.7662], ["O", 0.5329, 0.6488, 0.8273], ["O", 0.3165, 0.3301, 0.6977], ["O", 0.7764, 0.2406, 0.7065], ["O", 0.994, 0.5441, 0.6425], ["O", 0.1029, 0.3361, 0.6614], ["O", 0.7018, 0.7399, 0.5535], ["N", 0.8818, 0.8769, 0.4973], ["O", 0.4584, 0.4498, 0.8792], ["O", 0.6179, 0.8429, 0.6239], ["Ta", 0.3257, 0.7045, 0.8976], ["Ta", 0.5738, 0.7871, 0.8034], ["Ta", 0.6272, 0.6216, 0.5277], ["O", 0.6395, 0.4105, 0.8224], ["O", 0.2917, 0.5022, 0.5373], ["Ta", 0.1463, 0.9402, 0.6774], ["O", 0.114, 0.4796, 0.9536], ["O", 0.8036, 0.8532, 0.7077], ["O", 0.5103, 0.219, 0.8803], ["Al", 0.5113, 0.1451, 0.6042], ["O", 0.9874, 0.1257, 0.4959], ["O", 0.5085, 0.4221, 0.7329], ["Ta", 0.7358, 0.65, 0.9256], ["O", 0.6192, 0.0836, 0.5655], ["O", 0.5282, 0.7208, 0.4989], ["Ta", 0.9711, 0.4332, 0.9355], ["N", 0.2244, 0.271, 0.7651], ["O", 0.0965, 0.5514, 0.5162], ["O", 0.4282, 0.2754, 0.8094], ["N", 0.1449, 0.1656, 0.5989], ["N", 0.0142, 0.2853, 0.7392], ["Al", 0.385, 0.3683, 0.6516], ["O", 0.1616, 0.9696, 0.8703], ["O", 0.5966, 0.3361, 0.9426], ["O", 0.9795, 0.0168, 0.5745], ["O", 0.3723, 0.084, 0.8378], ["O", 0.6437, 0.566, 0.9708], ["Ta", 0.9296, 0.2617, 0.511], ["O", 0.6484, 0.1437, 0.9743], ["Al", 0.025, 0.9444, 0.8469], ["O", 0.7618, 0.2311, 0.5134], ["Al", 0.8851, 0.846, 0.926], ["Al", 0.3628, 0.0092, 0.5314], ["O", 0.1144, 0.471, 0.8072], ["O", 0.6658, 0.5021, 0.5681], ["O", 0.9744, 0.3031, 0.9009], ["Al", 0.4135, 0.7911, 0.5164], ["N", 0.1602, 0.1998, 0.977], ["N", 0.5264, 0.4426, 0.645], ["Ta", 0.7849, 0.7077, 0.7283], ["Ta", 0.1341, 0.8773, 0.9226], ["Al", 0.9181, 0.9478, 0.7117], ["N", 0.7477, 0.2232, 0.8794], ["O", 0.4428, 0.8925, 0.9785], ["Ta", 0.032, 0.2664, 0.6123], ["Al", 0.7617, 0.196, 0.6552], ["N", 0.537, 0.3022, 0.5545], ["N", 0.2243, 0.6705, 0.5933], ["O", 0.174, 0.929, 0.6177], ["O", 0.5211, 0.946, 0.7863], ["O", 0.2785, 0.3004, 0.5475], ["Ta", 0.4185, 0.9763, 0.9337], ["Al", 0.6836, 0.2752, 0.8285], ["O", 0.035, 0.2491, 0.8242], ["O", 0.4289, 0.8846, 0.5574], ["Al", 0.7359, 0.783, 0.6013]]}, "structure_after_r2scan": {"lattice_angstrom": [[11.81, 0.0, 0.0], [0.0, 11.81, 0.0], [0.0, 0.0, 32.755]], "sites_fractional": [["In", 0.9513, 0.9882, 0.4563], ["In", 0.2635, 0.2589, 0.438], ["In", 0.0056, 0.4904, 0.4607], ["In", 0.2559, 0.793, 0.4478], ["In", 0.5008, 0.0052, 0.4474], ["In", 0.7411, 0.2513, 0.4399], ["In", 0.4753, 0.4912, 0.4421], ["In", 0.7823, 0.7611, 0.4608], ["P", 0.1201, 0.3815, 0.4048], ["P", 0.3734, 0.1155, 0.3995], ["P", 0.1083, 0.8928, 0.4086], ["P", 0.3629, 0.639, 0.4053], ["P", 0.6221, 0.3885, 0.401], ["P", 0.8705, 0.1197, 0.4013], ["P", 0.6319, 0.8646, 0.411], ["P", 0.8918, 0.6272, 0.4113], ["In", 0.9991, 0.2487, 0.3604], ["In", 0.2418, 0.9946, 0.3586], ["In", 0.0023, 0.7503, 0.3621], ["In", 0.2492, 0.5029, 0.3597], ["In", 0.5015, 0.251, 0.3592], ["In", 0.7417, 0.9915, 0.361], ["In", 0.5053, 0.7523, 0.3619], ["In", 0.7622, 0.5125, 0.3622], ["P", 0.125, 0.125, 0.3155], ["P", 0.375, 0.375, 0.3155], ["P", 0.125, 0.625, 0.3155], ["P", 0.375, 0.875, 0.3155], ["P", 0.625, 0.125, 0.3155], ["P", 0.875, 0.375, 0.3155], ["P", 0.625, 0.625, 0.3155], ["P", 0.875, 0.875, 0.3155], ["In", 0.0, 0.0, 0.2704], ["In", 0.25, 0.25, 0.2704], ["In", 0.0, 0.5, 0.2704], ["In", 0.25, 0.75, 0.2704], ["In", 0.5, 0.0, 0.2704], ["In", 0.75, 0.25, 0.2704], ["In", 0.5, 0.5, 0.2704], ["In", 0.75, 0.75, 0.2704], ["P", 0.125, 0.375, 0.2253], ["P", 0.375, 0.125, 0.2253], ["P", 0.125, 0.875, 0.2253], ["P", 0.375, 0.625, 0.2253], ["P", 0.625, 0.375, 0.2253], ["P", 0.875, 0.125, 0.2253], ["P", 0.625, 0.875, 0.2253], ["P", 0.875, 0.625, 0.2253], ["In", 0.0, 0.25, 0.1803], ["In", 0.25, 0.0, 0.1803], ["In", 0.0, 0.75, 0.1803], ["In", 0.25, 0.5, 0.1803], ["In", 0.5, 0.25, 0.1803], ["In", 0.75, 0.0, 0.1803], ["In", 0.5, 0.75, 0.1803], ["In", 0.75, 0.5, 0.1803], ["P", 0.125, 0.125, 0.1352], ["P", 0.375, 0.375, 0.1352], ["P", 0.125, 0.625, 0.1352], ["P", 0.375, 0.875, 0.1352], ["P", 0.625, 0.125, 0.1352], ["P", 0.875, 0.375, 0.1352], ["P", 0.625, 0.625, 0.1352], ["P", 0.875, 0.875, 0.1352], ["In", 0.9973, 0.9996, 0.0908], ["In", 0.2556, 0.2483, 0.092], ["In", 0.0026, 0.4993, 0.093], ["In", 0.2533, 0.7489, 0.089], ["In", 0.5074, 0.9903, 0.0883], ["In", 0.7547, 0.2416, 0.09], ["In", 0.4942, 0.5038, 0.089], ["In", 0.7479, 0.7525, 0.0901], ["P", 0.1328, 0.3815, 0.0508], ["P", 0.3803, 0.1246, 0.0473], ["P", 0.1243, 0.8776, 0.0451], ["P", 0.3711, 0.6249, 0.0391], ["P", 0.6169, 0.3632, 0.0485], ["P", 0.8743, 0.1148, 0.0409], ["P", 0.6256, 0.8612, 0.0394], ["P", 0.8708, 0.614, 0.0488], ["In", 0.009, 0.2563, 0.0076], ["In", 0.2161, 0.0466, 0.0061], ["In", 0.9759, 0.7577, 0.007], ["In", 0.2462, 0.4867, 0.9956], ["In", 0.5021, 0.2451, 0.9975], ["In", 0.7324, 0.0026, 0.9935], ["In", 0.5049, 0.7259, 0.9866], ["In", 0.7582, 0.4673, 0.0072], ["O", 0.4521, 0.094, 0.5022], ["Al", 0.1506, 0.4134, 0.5387], ["O", 0.9244, 0.0536, 0.8576], ["N", 0.4163, 0.625, 0.9357], ["Al", 0.0372, 0.6445, 0.6808], ["O", 0.6989, 0.7403, 0.7793], ["Al", 0.8721, 0.0177, 0.6201], ["N", 0.8944, 0.3771, 0.9796], ["O", 0.9587, 0.9774, 0.6619], ["O", 0.8166, 0.8944, 0.5936], ["O", 0.0947, 0.4103, 0.5895], ["O", 0.7759, 0.7682, 0.8896], ["Ta", 0.4965, 0.4794, 0.9306], ["Ta", 0.821, 0.5516, 0.6561], ["O", 0.1578, 0.5655, 0.6819], ["O", 0.4958, 0.0198, 0.6331], ["O", 0.004, 0.885, 0.9592], ["O", 0.9188, 0.2969, 0.565], ["Al", 0.209, 0.5589, 0.8034], ["Ta", 0.4035, 0.795, 0.7045], ["O", 0.4497, 0.7494, 0.7565], ["Ta", 0.1467, 0.2467, 0.7078], ["Al", 0.3683, 0.2255, 0.8544], ["Al", 0.1312, 0.4804, 0.6387], ["Al", 0.6115, 0.9556, 0.6594], ["Al", 0.912, 0.8885, 0.5495], ["Ta", 0.2813, 0.2518, 0.9423], ["Al", 0.5586, 0.5135, 0.8451], ["O", 0.7814, 0.6662, 0.6223], ["O", 0.2024, 0.0076, 0.5318], ["O", 0.2663, 0.8909, 0.798], ["Ta", 0.6135, 0.183, 0.9133], ["Ta", 0.3573, 0.3402, 0.7564], ["Ta", 0.5315, 0.5306, 0.691], ["O", 0.8115, 0.2556, 0.8041], ["O", 0.318, 0.4765, 0.7798], ["Ta", 0.8581, 0.2122, 0.7483], ["Ta", 0.5927, 0.1753, 0.5203], ["O", 0.8479, 0.7301, 0.9615], ["O", 0.3815, 0.2463, 0.6221], ["Al", 0.0819, 0.3329, 0.7865], ["O", 0.719, 0.605, 0.4837], ["O", 0.4483, 0.6467, 0.5787], ["O", 0.7342, 0.0417, 0.654], ["O", 0.8763, 0.0582, 0.7434], ["O", 0.6342, 0.5526, 0.8912], ["N", 0.3941, 0.1369, 0.9449], ["O", 0.8765, 0.3623, 0.4648], ["Ta", 0.4727, 0.1006, 0.7879], ["O", 0.0684, 0.3377, 0.5028], ["Al", 0.4619, 0.8884, 0.6077], ["N", 0.182, 0.7268, 0.9257], ["Al", 0.1138, 0.0232, 0.5733], ["O", 0.2862, 0.4756, 0.627], ["Al", 0.2877, 0.9507, 0.8449], ["O", 0.9846, 0.8466, 0.8863], ["O", 0.1659, 0.6784, 0.7731], ["O", 0.7726, 0.9476, 0.9328], ["O", 0.0238, 0.7997, 0.5612], ["O", 0.0624, 0.7721, 0.6551], ["O", 0.5633, 0.0049, 0.9098], ["N", 0.1505, 0.0938, 0.6918], ["O", 0.8841, 0.1777, 0.6311], ["O", 0.0338, 0.879, 0.7998], ["O", 0.3714, 0.8037, 0.638], ["O", 0.3732, 0.0951, 0.574], ["Ta", 0.3996, 0.3879, 0.5239], ["O", 0.4287, 0.1633, 0.74], ["N", 0.679, 0.6071, 0.6951], ["Ta", 0.902, 0.2072, 0.8558], ["Al", 0.658, 0.8787, 0.9014], ["O", 0.6141, 0.1591, 0.7977], ["Al", 0.279, 0.2024, 0.5855], ["O", 0.2362, 0.9688, 0.9483], ["O", 0.6191, 0.2276, 0.6259], ["N", 0.3717, 0.3846, 0.9633], ["O", 0.2658, 0.6241, 0.8493], ["O", 0.2694, 0.7257, 0.5066], ["Ta", 0.6237, 0.3898, 0.6053], ["O", 0.2583, 0.2661, 0.8858], ["N", 0.7585, 0.4089, 0.6375], ["O", 0.5285, 0.891, 0.6979], ["N", 0.9016, 0.6337, 0.7097], ["N", 0.3864, 0.3459, 0.4691], ["Al", 0.1951, 0.6316, 0.5371], ["O", 0.6152, 0.7678, 0.937], ["O", 0.6225, 0.1329, 0.4612], ["Ta", 0.3457, 0.64, 0.6196], ["O", 0.6074, 0.854, 0.8509], ["Al", 0.1056, 0.784, 0.6038], ["O", 0.0345, 0.8844, 0.7237], ["O", 0.3722, 0.9017, 0.4797], ["O", 0.8631, 0.5424, 0.9166], ["O", 0.5017, 0.5064, 0.5057], ["N", 0.356, 0.8639, 0.8861], ["N", 0.4146, 0.6365, 0.6821], ["N", 0.2482, 0.8602, 0.7109], ["Ta", 0.1543, 0.8304, 0.7649], ["O", 0.5179, 0.647, 0.8265], ["O", 0.2993, 0.3291, 0.6957], ["O", 0.7605, 0.2421, 0.7055], ["O", 0.978, 0.544, 0.6412], ["O", 0.0873, 0.3373, 0.6596], ["O", 0.6892, 0.7426, 0.5509], ["N", 0.866, 0.8817, 0.4955], ["O", 0.4514, 0.4511, 0.8781], ["O", 0.6026, 0.8411, 0.623], ["Ta", 0.3165, 0.7001, 0.8953], ["Ta", 0.5598, 0.786, 0.8028], ["Ta", 0.617, 0.6226, 0.5252], ["O", 0.6281, 0.4076, 0.8208], ["O", 0.2791, 0.5024, 0.5353], ["Ta", 0.1299, 0.9385, 0.6758], ["O", 0.112, 0.469, 0.95], ["O", 0.7849, 0.8535, 0.7053], ["O", 0.5059, 0.2156, 0.8738], ["Al", 0.4981, 0.1448, 0.6029], ["O", 0.9766, 0.1255, 0.4945], ["O", 0.4908, 0.4218, 0.7291], ["Ta", 0.732, 0.6463, 0.9241], ["O", 0.6086, 0.0846, 0.5644], ["O", 0.5177, 0.7226, 0.4966], ["Ta", 0.966, 0.4295, 0.9329], ["N", 0.2086, 0.2705, 0.7624], ["O", 0.0841, 0.5512, 0.5148], ["O", 0.4112, 0.2715, 0.8065], ["N", 0.1304, 0.1679, 0.5962], ["N", 0.9972, 0.2831, 0.7373], ["Al", 0.368, 0.3692, 0.6498], ["O", 0.1513, 0.9644, 0.8681], ["O", 0.5839, 0.3301, 0.9399], ["O", 0.9638, 0.0203, 0.5731], ["O", 0.3572, 0.0809, 0.8361], ["O", 0.6392, 0.5609, 0.9682], ["Ta", 0.9211, 0.2626, 0.5092], ["O", 0.6387, 0.139, 0.9718], ["Al", 0.0132, 0.9396, 0.846], ["O", 0.751, 0.2324, 0.5105], ["Al", 0.879, 0.8422, 0.925], ["Al", 0.3505, 0.0086, 0.53], ["O", 0.0977, 0.4652, 0.8064], ["O", 0.6471, 0.5054, 0.5669], ["O", 0.9619, 0.2975, 0.8991], ["Al", 0.403, 0.7885, 0.5169], ["N", 0.1561, 0.1972, 0.9748], ["N", 0.5074, 0.4455, 0.6416], ["Ta", 0.7688, 0.7081, 0.7267], ["Ta", 0.1278, 0.8739, 0.9208], ["Al", 0.9015, 0.946, 0.7098], ["N", 0.7355, 0.2154, 0.8775], ["O", 0.4374, 0.8932, 0.976], ["Ta", 0.0169, 0.2671, 0.6105], ["Al", 0.7453, 0.1969, 0.6542], ["N", 0.5267, 0.3025, 0.5523], ["N", 0.206, 0.6716, 0.5917], ["O", 0.1569, 0.9302, 0.6158], ["O", 0.5053, 0.9447, 0.7866], ["O", 0.2674, 0.3008, 0.5456], ["Ta", 0.4093, 0.9731, 0.9309], ["Al", 0.6681, 0.2703, 0.8276], ["O", 0.0219, 0.2386, 0.8215], ["O", 0.4171, 0.8858, 0.5568], ["Al", 0.7208, 0.7851, 0.5992]]}, "definitions": "The barrier for holes is the channel's valence edge less the insulator's, and that for electrons is the insulator's conduction edge less the channel's. By our own rule, the glass's valence edge passes over one filled level for every 20 anions, which in oxides usually puts it 0.2 to 0.7 eV under the highest, and with nitrogen can put it further. Its conduction edge passes over up to as many empty levels that are spread over fewer than ten atoms.", "run_times": ["r²SCAN and HSE06 on the channel's crystal in our DFT code (8 atoms): 28 s on 16 vCPUs (AMD EPYC).", "melt, quench and vibrations of the glass with PET-MAD, 6 runs (107 atoms): 2,196 to 2,547 s each on 4 vCPUs (AMD EPYC).", "r²SCAN relaxation of the glass in our DFT code, 6 runs (107 atoms): 166 to 390 s each on 16 vCPUs (AMD EPYC, Intel Xeon).", "levels of the glass in our DFT code, once with HSE06 and twice with dielectric-dependent PBE0, 6 runs (107 atoms): 155 to 775 s each on 16 vCPUs (AMD EPYC, Intel Xeon).", "melt and quench of the insulator on the channel with PET-MAD, 10 runs (251 atoms): 882 to 6,106 s each on 16 vCPUs (AMD EPYC, Intel Xeon).", "r²SCAN relaxation of the stack in our DFT code, 10 runs (251 atoms): 221 to 434 s each on 16 vCPUs (AMD EPYC)."]}